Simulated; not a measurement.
{"property": "XPS core-level shifts at a defect", "host": "anatase TiO₂", "formula": "TiO2", "space_group": "I4_1/amd", "defect": "F on a site of O next to Mg on a site of Ti", "symbol": "F_O–Mg_Ti(-1)", "charge": -1, "series": ["Core-level shifts of F in anatase TiO₂", "Core-level shifts of Mg in anatase TiO₂", "Core-level shifts of the host's atoms around a guest on a site of O next to Mg on a site of Ti in anatase TiO₂"], "method": "Every value is calculated by DFT, and not measured, in the plane-wave PAW program VASP 6.6.1. The cell has 162 sites, on a lattice from r²SCAN in our DFT code, with one mean-value k-point, a cutoff of 410 eV and the PAW files F, Mg_GW, O and Ti_sv. The start is the lowest state of this charge in an earlier search of many sites, shapes and spins, in r²SCAN and HSE06. Its relaxation is in the meta-GGA r²SCAN, as a closed shell. That state's bonds, charges and core levels are used to choose at most three atoms, within 5.5 Å of the defect. On that structure, r²SCAN, the screened hybrid HSE06 and the GGA PBEsol give each one's binding energy as the difference of two total energies (ΔSCF), without and with a whole core hole. Its electron leaves the cell, the valence electrons relax, and the atoms and the other core electrons are held. The hole has no spin, and there is no spin–orbit coupling. Such an energy holds a constant of the PAW file, so only its shift is given, from a reference in the same supercell. Our own code aligns each cell with the perfect one by its far atoms' core levels, and takes out the potential of a charged defect's images, as Kumagai and Oba's point charges (Phys. Rev. B 89, 195205) in the crystal's calculated static permittivity. Bader charges are from critic2, with the smooth valence density summed in the whole density's basins, so they can differ from all-electron ones. The warm-ups start from neutral atoms' density, which in a charged cell draws a harmless warning from VASP's mixer (BRMIX).", "definitions": "A positive shift is to a higher binding energy. It's that between two peaks of one sample, with one Fermi level, in the limit of few defects. A defect that moves the Fermi level also moves all the peaks together, which isn't counted. A charged defect's own potential is counted, with no screening by free carriers or by a nearby defect of the other sign. The initial-state part is from the Kohn–Sham core level in the ground state, and the screening part is the rest, which is negative where the electrons screen the hole better than at the reference. The final state is the one that an SCF with a closed shell reached, and there are no satellites, widths or intensities. Few atoms lie beside a dilute defect, so a shift doesn't show that its peak could be seen. A small v is a vacancy.", "lab_check": "This method missed its lab check, whose mark was a mean miss of 25%. On 36 shifts of a host's atom with one or two known bonds changed, r²SCAN's mean miss was 0.63 eV, or 56% of the measured shifts' mean size (59% in HSE06 and 52% in PBEsol). Of the 34 that were measured at 0.3 eV or more, it gave 33 the right sign and 1 almost no shift, but it gave the smaller shift of Si–H in silicon the wrong sign. All are lines of O, C, Si, Ge or As, so no metal's line was checked, and none was measured at a lone defect in a bulk crystal. They are of the same bond at a surface, at an interface or in a film, where its strain, screening and charge differ. Our shift was too large in 13 of the 14 where our defect was charged (mostly O–H), and too small in 15 of the 22 where it was neutral. On 6 shifts between two forms of a guest, mostly in heavily doped or implanted samples, r²SCAN's mean miss was 2.55 eV (89%), with every sign right. Most of that miss is from two shifts in SiO₂ between forms of opposite charge, which it made about 2.5 times too large.", "known_error": "In our tests in r²SCAN, a cell about twice as large moved 35 shifts at 16 charged defects by a mean 0.02 eV (1.5% of their mean size) and at most 0.08, and 12 shifts at 6 neutral ones by a mean 0.04 eV (6%) and at most 0.15, at a deep defect in silicon. A cutoff of 600 eV with harder PAW files for the light elements moved 20 shifts by a mean 0.01 eV (0.7%). Like atoms' core levels in the perfect cells differ by up to 0.04 eV, and mostly by under 0.01, so a shift of under 0.1 eV means little. Searching 61 defects again, with three times the random moves, found a lower state at 7 of their 183 stable charges (4%).", "notes": ["In our test on one pair of gas molecules, the frozen core of this PAW file for Mg made the Mg 2p shift 13% larger than all-electron ΔSCF's in PySCF."], "lines": [{"line": "F 1s", "atom": "F1", "which": "the defect's own F", "neighbours_in_r²SCAN": "2 Ti at 2.07 Å, 1 Mg at 2.09 Å and 2 O at 2.52 to 2.53 Å", "Bader_charge_in_r²SCAN_e": -0.8, "against": "the line of F_O(+1) in the same crystal", "shift_eV": {"r²SCAN": -0.29, "HSE06": -0.35, "PBEsol": -0.24}, "agreement_between_methods": "The three methods agree on the sign. They span 0.11 eV, or 38% of their mean size.", "parts_in_r²SCAN_eV": {"initial_state": -0.49, "screening": 0.2}, "alignment_and_images_included_in_r²SCAN_eV": -0.16, "reference_sites_in_r²SCAN": [{"neighbours": "3 Ti at 2.06 to 2.20 Å and 2 O at 2.46 Å", "Bader_charge_e": -0.77}]}, {"line": "Mg 2p", "atom": "Mg2", "which": "the defect's own Mg", "neighbours_in_r²SCAN": "5 O at 1.99 to 2.10 Å and 1 F at 2.09 Å", "Bader_charge_in_r²SCAN_e": 1.69, "against": "the line of Mg_Ti(-2) in the same crystal", "shift_eV": {"r²SCAN": 0.38, "HSE06": 0.41, "PBEsol": 0.35}, "agreement_between_methods": "The three methods agree on the sign. They span 0.06 eV, or 16% of their mean size.", "parts_in_r²SCAN_eV": {"initial_state": 0.29, "screening": 0.09}, "alignment_and_images_included_in_r²SCAN_eV": 0.06, "reference_sites_in_r²SCAN": [{"neighbours": "6 O at 2.00 to 2.10 Å", "Bader_charge_e": 1.68}]}, {"line": "Ti 2p", "atom": "Ti8", "which": "the Ti whose bonds the defect changes most, or one of several such, which is on or near a site of its own, 2.1 Å from the nearest part of the defect", "neighbours_in_r²SCAN": "5 O at 1.83 to 2.03 Å and 1 F at 2.07 Å", "Bader_charge_in_r²SCAN_e": 2.31, "against": "the line of Ti in the perfect crystal", "shift_eV": {"r²SCAN": -0.12, "HSE06": -0.14, "PBEsol": -0.12}, "agreement_between_methods": "The three methods agree on the sign. They span 0.02 eV, or 16% of their mean size.", "parts_in_r²SCAN_eV": {"initial_state": -0.22, "screening": 0.1}, "alignment_and_images_included_in_r²SCAN_eV": -0.11, "reference_sites_in_r²SCAN": [{"neighbours": "6 O at 1.93 to 1.99 Å", "Bader_charge_e": 2.33}]}], "structure_in_r²SCAN": {"shape": "One F lies on a 3-fold site of O, with 2 Ti at 2.07 Å, 1 Mg at 2.09 Å and 2 O at 2.52 to 2.53 Å. One Mg lies on a 6-fold site of Ti, with 5 O at 1.99 to 2.10 Å and 1 F at 2.09 Å. Those two atoms are 2.09 Å apart.", "largest_force_eV_per_Å": 0.03, "triplet_above_the_closed_shell_at_this_structure_and_k_point_eV": 2.89, "nearest_and_most_shifted_atoms": {"columns": "atom, x, y and z (Å from the defect's middle), Bader charge (e), and initial-state shift (eV; F 1s, Mg 2p, O 1s and Ti 2p) from its own site in the perfect crystal, or for one of the defect's own atoms from its reference", "rows": ["F1 0.001 0.000 -1.044 -0.80 -0.49", "Mg2 -0.001 0.001 1.044 +1.69 +0.29", "O3 -1.940 -0.002 1.487 -1.18 -0.44", "O4 1.939 -0.001 1.489 -1.18 -0.45", "O5 0.003 -1.954 0.551 -1.17 -0.29", "O6 0.000 1.956 0.554 -1.17 -0.30", "Ti7 -0.001 -2.047 -1.333 +2.32 -0.20", "Ti8 0.000 2.050 -1.333 +2.31 -0.22", "O9 0.000 -0.001 3.141 -1.18 -0.47", "O10 1.876 1.888 -1.750 -1.17 -0.06", "O11 -1.878 1.890 -1.748 -1.17 -0.06", "O12 -1.879 -1.894 -1.752 -1.17 -0.04", "O13 1.879 -1.897 -1.754 -1.17 -0.03", "O14 -0.001 1.903 -3.355 -1.17 -0.12", "Ti15 -1.844 0.007 3.406 +2.32 -0.28", "Ti16 1.843 -0.002 3.409 +2.32 -0.28", "Ti17 3.739 -0.002 1.078 +2.31 -0.26"]}, "references": {"F_O(+1)": "One F lies on a 3-fold site of O, with 3 Ti at 2.06 to 2.20 Å and 2 O at 2.46 Å.", "Mg_Ti(-2)": "One Mg lies on a 6-fold site of Ti, with 6 O at 2.00 to 2.10 Å."}, "primitive_cell_Å": ["-3.7775 0.0000 0.0000", "0.0000 -3.7775 0.0000", "1.8888 1.8888 4.7904"], "supercell_matrix": [[2, -1, 2], [1, -2, -2], [4, 1, 1]], "nearest_image_Å": 12.8}, "run_times": ["r²SCAN relaxation in VASP, with core levels and a triplet's single point, 3 runs (162 atoms): 660 to 1,789 s each on 16 vCPUs (AMD EPYC, Intel Xeon).", "r²SCAN relaxation of the perfect cell in VASP, with core levels and Bader charges (162 atoms): 393 s on 16 vCPUs (AMD EPYC).", "r²SCAN single point in VASP, and its Bader charges in critic2, 4 runs (162 atoms): 259 to 447 s each on 16 vCPUs (AMD EPYC).", "r²SCAN single points without a core hole and with each, in VASP, from a semilocal warm-up, 5 runs (162 atoms): 442 to 3,242 s each on 16 vCPUs (AMD EPYC, Intel Xeon).", "HSE06 single point without a core hole, in VASP, from a semilocal warm-up, 4 runs (162 atoms): 1,443 to 3,002 s each on 16 vCPUs (AMD EPYC, Intel Xeon).", "HSE06 single point with a core hole, in VASP, from a semilocal warm-up, 7 runs (162 atoms): 1,610 to 5,163 s each on 16 vCPUs (AMD EPYC, Intel Xeon).", "PBEsol single points without a core hole and with each, in VASP, from a semilocal warm-up, 5 runs (162 atoms): 324 to 1,166 s each on 16 vCPUs (AMD EPYC).", "PBEsol single point without a core hole, in VASP, from a semilocal warm-up (162 atoms): 159 s on 16 vCPUs (AMD EPYC)."]}